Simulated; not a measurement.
{"formula": "CaLa2HfO6", "space_group": "R3", "property": "electric field gradients and quadrupole couplings", "method": {"name": "r²SCAN", "program": "dft", "known_error": "In our tests on 74 crystals, 83 quadrupole couplings of various elements lay typically 10% from the measured ones, and within 25% four times in five, though small ones can be far off."}, "notes": ["The gradients are for atoms at rest. Vzz is the tensor's principal value of largest size. A coupling is the size of eQVzz/h, for the isotope's tabulated quadrupole moment Q (Stone, IAEA, INDC(NDS)-0833, 2021). A site's number counts its element's sites in the structure's order.", "Spin–orbit coupling is left out, which can move the gradients at and beside Hf. In our tests it moved some heavy elements' by next to nothing, and Bi's in Bi₂Se₃ by over half.", "The remaining notes are on the crystal's structure and ground state.", "The gap in r²SCAN is typically 20 to 30% too narrow, by our tests."], "structure": {"cell": {"a": 5.916, "c": 14.684}, "sites": [["Ca", "3a", 0, 0, 0], ["La", "3a", 0, 0, 0.2313], ["La", "3a", 0, 0, 0.73], ["Hf", "3a", 0, 0, 0.5034], ["O", "9b", 0.0325, 0.7429, 0.597], ["O", "9b", 0.0631, 0.3349, 0.1027]], "relaxed_in": "r²SCAN", "starting_structure": "a calculated one from the Alexandria database"}, "values": {"sites": {"Ca": {"Vzz_1e21_V_per_m2": 1.75, "asymmetry": 0.0, "isotope": "43Ca", "quadrupole_coupling_size_MHz": 1.72, "highest_NQR_line_MHz": 0.369}, "La1": {"Vzz_1e21_V_per_m2": 20.1, "asymmetry": 0.0, "Vzz_axis": "along c", "isotope": "139La", "quadrupole_coupling_size_MHz": 99.9, "highest_NQR_line_MHz": 21.4}, "La2": {"Vzz_1e21_V_per_m2": 13.3, "asymmetry": 0.0, "Vzz_axis": "along c", "isotope": "139La", "quadrupole_coupling_size_MHz": 66.4, "highest_NQR_line_MHz": 14.2}, "Hf": {"Vzz_1e21_V_per_m2": 7.41, "asymmetry": 0.0, "isotope": "177Hf", "quadrupole_coupling_size_MHz": 604, "highest_NQR_line_MHz": 129}, "O1": {"Vzz_1e21_V_per_m2": 1.51, "asymmetry": 0.49, "isotope": "17O", "quadrupole_coupling_size_MHz": 0.934, "highest_NQR_line_MHz": 0.269}, "O2": {"Vzz_1e21_V_per_m2": 1.47, "asymmetry": 0.58, "isotope": "17O", "quadrupole_coupling_size_MHz": 0.908, "highest_NQR_line_MHz": 0.258}}}, "ground_state": {"method": "r²SCAN", "program": "dft", "energy_above_hull_meV_per_atom": 27, "magnetic_order": "none"}, "notes_on_the_results": {"notes": ["The remaining notes are on the crystal's structure and ground state.", "The crystal lies 27 meV per atom above another structure of this formula, one from OQMD in space group P2_1/c."]}, "run_times": {"this_property": ["r²SCAN single point with electric field gradients (10 atoms, 320 k-points): 16 s on 4 vCPUs (AMD EPYC)."]}}